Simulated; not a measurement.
{"formula": "LiAu(IO3)4", "space_group": "P-1", "property": "refractive index and optical absorption", "method": {"name": "r²SCAN+rVV10 by independent particles, moved to HSE06's gap, without excitons, local fields, phonons or spin–orbit coupling", "program": "dft", "known_error": "In our tests on 54 crystals with direct gaps over 1.2 eV, it missed the refractive index measured below the gap by 3% on average, while Abbe numbers were about a quarter too high, and absorption near the edge was often only half the measured."}, "notes": ["Local fields, which are strong in a molecule or a molecular ion, would lower the index most along its bonds, and can halve the birefringence. If p, d or f levels of Au and I form a band edge, spin–orbit coupling mixes them, which can brighten a weak or forbidden transition, though not one that parity forbids, and can shrink the spread between polarisations.", "The onsets share the error of HSE06's gap. In our tests on 150 semiconductors to which it gave 1 to 4 eV, HSE06 missed the measured gap by 0.3 eV on average, and was up to about 1 eV too narrow in ionic ones.", "Coordinates of k are in the reciprocal axes of the conventional cell.", "The remaining notes are on the crystal's structure and ground state.", "In our tests on compounds of Rh, Ir, Pd, Pt or Au with oxygen or a halogen, the gap in r²SCAN+rVV10 was typically 30 to 50% narrower than HSE06's, which may itself be too wide."], "caution": "The crystal's structure or ground state is in some doubt; see the notes after the results.", "structure": {"cell": {"a": 4.809, "b": 6.595, "c": 8.452, "alpha": 96.98, "beta": 87.92, "gamma": 86.04}, "sites": [["Li", "1a", 0, 0, 0], ["Au", "1c", 0, 0.5, 0], ["I", "2i", 0.0018, 0.3135, 0.3396], ["I", "2i", 0.4801, 0.1827, 0.7515], ["O", "2i", 0.1345, 0.2748, 0.1225], ["O", "2i", 0.1858, 0.0354, 0.7817], ["O", "2i", 0.3029, 0.4481, 0.8278], ["O", "2i", 0.2805, 1.1477, 0.403], ["O", "2i", 0.1599, 0.5582, 0.3831], ["O", "2i", 0.3334, 0.8418, 0.0744]], "relaxed_in": "r²SCAN+rVV10", "starting_structure": "a guess, made by putting other elements into another crystal's structure, and relaxing or resizing it with learned potentials"}, "values": {"refractive_index_at_long_wavelengths": 2.12, "electronic_permittivity": 4.48, "refractive_index_at_589_nm": 2.2, "refractive_index_at_589_nm_by_polarisation": {"at 22° from a": 2.06, "along c": 2.22, "at 27° from b": 2.32}, "birefringence_at_long_wavelengths": 0.221, "birefringence_at_589_nm": 0.26, "abbe_number": 18, "onset_of_direct_absorption_at_1_per_μm_eV": 3.26, "onset_above_band_gap_eV": 0.17, "onset_of_direct_absorption_at_10_per_μm_eV": 3.66, "direct_absorption_at_589_nm_per_μm": 0, "efficiency_of_an_ideal_solar_cell_0.5_μm_thick_by_direct_absorption_percent": 2.3}, "ground_state": {"method": "r²SCAN+rVV10", "program": "dft", "energy_above_hull_meV_per_atom": 0, "magnetic_order": "none"}, "notes_on_the_results": {"notes": ["Every transition is moved up by 1.06 eV, which makes the least direct gap 3.21 eV, as in HSE06. The band gap in HSE06 is 3.10 eV, and without phonons nothing is absorbed between the two.", "The transition across r²SCAN+rVV10's least direct gap, at a point near k = (0, 0.31, 0), is weak: its Kane energy 2|p|²/m is 0.05 eV, as a mean over polarisations. The first transition at that point whose mean Kane energy is 1 eV or more lies 2.37 eV higher.", "Some polarisation reaches 1 per μm at 3.22 eV, and at 3.39 eV all of them do, a spread of 0.17 eV. The first polarisation lies at 50° from c and the last at 29° from a, 77° apart.", "Up to 10 eV, the mean ε₂, smoothed by 0.1 eV, has a peak of 6.9 at 6.1 eV.", "Sunlight (AM1.5G) offers 1.4 mA/cm² above the band gap of 3.10 eV, of which a film 500 nm thick on a mirror, with no reflection at its front, absorbs 0.9 by direct transitions. With only the radiative loss of a perfect absorber with that gap, a film's efficiency would be 2.3%.", "The remaining notes are on the crystal's structure and ground state.", "The crystal's relaxation moved far from the starting structure.", "The crystal's strongest bonds, judged by their lengths, formed layers before its relaxation, and now form a three-dimensional network."]}, "run_times": {"this_property": ["HSE06 single point with band energies (18 atoms, 40 k-points, bands at 5 k-points): 18 s on 16 vCPUs (AMD EPYC).", "r²SCAN+rVV10 single point with independent-particle optics (18 atoms, 72 k-points, 36-point k-mesh for the optics, 138 bands, k·p interpolation between the k-points): 29 s on 16 vCPUs (Intel Xeon).", "r²SCAN+rVV10 single point with independent-particle optics (18 atoms, 72 k-points, 1 k-point for the optics, 27 empty bands): 22 s on 16 vCPUs (Intel Xeon).", "Together these used 18 vCPU-minutes."]}}